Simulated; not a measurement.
{"formula": "BaCa3Pt", "space_group": "Pmn2_1", "property": "Bader charges", "method": {"name": "r²SCAN+rVV10, with Bader's analysis of the density", "program": "our DFT code", "known_error": "In our tests on over 100 crystals, our DFT code's and VASP's mean charges of an element differed by 0.01 e in the median, and by about 0.3 e at most, in perchlorates, where our DFT code's match a calculation with all the electrons."}, "notes": ["Sites are numbered by element in the order of the structure's list, and are given only where an element's atoms differ by 0.05 e or more.", "A Bader charge is not an oxidation state: in a salt it's usually smaller, and in an alloy it also counts how the atoms share the space.", "Our own script averages the atoms' charges, and gives any maximum of the density on a bond between two like atoms of a non-metal or metalloid to those atoms.", "Electrons between the atoms, as in an electride, count as an atom's unless the density has a maximum there.", "The values leave out spin–orbit coupling."], "values": {"mean_charges_e": {"Ba": 0.8, "Ca": 0.73, "Pt": -2.98}, "charges_of_unlike_sites_e": {"Ca1": 0.15, "Ca2": 1.01}, "mean_basin_volumes_Å3": {"Ba": 40.8, "Ca": 31.8, "Pt": 61.0}}, "structure": {"cell": {"a": 8.151, "b": 7.145, "c": 6.767}, "sites": [["Ba", "2a", 0, 0.16, 0], ["Ca", "2a", 0, 0.8201, 0.4905], ["Ca", "4b", 0.2479, 0.3468, 0.4912], ["Pt", "2a", 0, 0.5112, 0.2453]], "relaxed_in": "r²SCAN+rVV10", "starting_structure": "a calculated one from the Alexandria database"}, "ground_state": {"method": "r²SCAN+rVV10", "program": "our DFT code", "energy_above_hull_meV_per_atom": 40, "magnetic_order": "none"}, "run_times": {"this_property": ["Our DFT code, r²SCAN+rVV10 single point with Bader charges (10 atoms, 240 k-points): 36 s on 16 vCPUs (Intel Xeon)."]}}